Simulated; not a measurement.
{"formula": "Na2CdPdCl6", "space_group": "P1", "property": "Bader charges", "method": {"name": "r²SCAN+rVV10, with Bader's analysis of the density", "program": "our DFT code", "known_error": "In our tests on over 100 crystals, our DFT code's and VASP's mean charges of an element differed by 0.01 e in the median, and by about 0.3 e at most, in perchlorates, where our DFT code's match a calculation with all the electrons."}, "notes": ["Sites are numbered by element in the order of the structure's list, and are given only where an element's atoms differ by 0.05 e or more.", "A Bader charge is not an oxidation state: in a salt it's usually smaller, and in an alloy it also counts how the atoms share the space.", "Our own script averages the atoms' charges, and gives any maximum of the density on a bond between two like atoms of a non-metal or metalloid to those atoms.", "The remaining notes are on the crystal's structure and ground state.", "In our tests on compounds of Rh, Ir, Pd, Pt or Au with oxygen or a halogen, the gap in r²SCAN+rVV10 was typically 30 to 50% narrower than HSE06's, which may itself be too wide."], "caution": "The crystal's structure or ground state is in some doubt; see the notes after the results.", "structure": {"cell": {"a": 6.373, "b": 6.905, "c": 6.852, "alpha": 63.57, "beta": 65.49, "gamma": 89.38}, "sites": [["Na", "1a", 0, 0, 0], ["Na", "1a", 0.4743, 0.504, 0.015], ["Cd", "1a", 0.7842, 0.4099, 0.4278], ["Pd", "1a", 0.2945, 0.926, 0.4141], ["Cl", "1a", 0.0703, 0.1635, 0.2674], ["Cl", "1a", 0.1962, 0.6975, 0.2832], ["Cl", "1a", 0.381, 0.164, 0.5391], ["Cl", "1a", 0.5461, 0.7126, 0.5338], ["Cl", "1a", 0.695, 0.2139, 0.8596], ["Cl", "1a", 0.8854, 0.633, -0.0119]], "relaxed_in": "r²SCAN+rVV10", "starting_structure": "a calculated one from the Alexandria database"}, "values": {"mean_charges_e": {"Na": 0.89, "Cd": 1.2, "Pd": 0.72, "Cl": -0.62}, "charges_of_unlike_sites_e": {"Cl1": -0.57, "Cl2": -0.59, "Cl3": -0.57, "Cl4": -0.57, "Cl5": -0.69, "Cl6": -0.7}, "mean_basin_volumes_Å3": {"Na": 9.5, "Cd": 16.4, "Pd": 18.0, "Cl": 30.8}}, "ground_state": {"method": "r²SCAN+rVV10", "program": "our DFT code", "energy_above_hull_meV_per_atom": 64, "magnetic_order": "none"}, "notes_on_the_results": {"notes": ["The remaining notes are on the crystal's structure and ground state.", "The crystal's relaxation moved far from the starting structure."]}, "run_times": {"this_property": ["Our DFT code, r²SCAN+rVV10 single point with Bader charges (10 atoms, 180 k-points): 27 s on 16 vCPUs (Intel Xeon)."]}}